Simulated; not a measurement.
{"material": "amorphous Zn₅₅In₄₅ oxide", "family": "amorphous oxide semiconductors", "design": {"base": "Zn", "second": "In", "second_percent": 45, "third": null, "third_percent": 0, "fourth": null, "fourth_percent": 0}, "nominal_atomic_percent": {"In": 20.22, "O": 55.06, "Zn": 24.72}, "method": "The learned potential PET-MAD-S 1.6 cooled 6 melts of about 99 atoms (starting temperature 2900 to 3400 K) at 63 to 610 K/ps, with its pressure corrected to DFT's, to 45% of their starting temperature, and then to 300 K in a few ps. r²SCAN+rVV10 then relaxed each glass's atoms and volume at 0 K. Springs kept the hot anions from pairing. So fast a quench leaves more disorder than a real glass has, and the composition may really crystallise or unmix. VASP then calculated the cells in r²SCAN+rVV10 at one k-point, without spin. A cell counts as relaxed if no force is over 0.15 eV/Å. A learned potential proposes how the ions follow a strain or a field, and directions in which it slides are pinned. That can leave one cell's modulus a fifth too high. The moduli are Voigt's averages, an upper bound. Neighbours are counted within 1.32 times the cation's usual distance to its three nearest anions, and their means are over the cations. The mean bond length averages each kind of bond's median. The formation energy is from the elements' crystals and molecules, whose runs had their own cutoff and k-meshes, with no correction. The electrons' responses are plain r²SCAN's. ε∞ is from our DFT code, by perturbation theory on a 3×3×3 mesh, with the cells as VASP had relaxed them. The ions' part of κ is VASP's, with Born charges from a finite field at one k-point. The spectrum is VASP's, of independent electrons on a 3×3×3 mesh, with the empty bands raised by HSE06's shift. Tauc's line is fitted where α is 30,000 to 200,000 per cm, and no gap is given where it ends well below the cells' lowest transitions. The index is at 633 nm, from our DFT code's ε∞, with that spectrum's dispersion.", "check_against_measurements": {"summary": "Against measurements on dense films and bulk glasses of oxides and oxynitrides, this method's mean error, and its root-mean-square error in a change, were: density 1% low and 5% (45 cases); Young's modulus 18% low and 21% (29 cases); index 1% high and 3% (34 cases); dielectric constant κ 3% low and 37% (76 cases); Tauc gap 13% low and 23% (31 cases, and 1 with no value). Over amorphous materials of all sorts, they were 1% high and 2% for 50 bond lengths, and 1% high and 13% for 53 coordination numbers. No formation energy or thermal conductivity was compared. Those cases had ε∞ from VASP's finite field at one k-point, so the index and κ with our DFT code's ε∞ haven't been compared with measurements.", "properties": {"density": {"bar": "met", "least_change_taken_as_resolved": "12%"}, "Young's modulus": {"bar": "missed, with an error in a change of 21% (23% among films), against a bar of 11% and 64% for predicting no change", "least_change_taken_as_resolved": "26%"}, "refractive index": {"bar": "missed, with an error in a change of 4.1% among films, against a bar of 3.5% and 19% for predicting no change", "least_change_taken_as_resolved": "7%"}, "dielectric constant κ": {"bar": "missed, with an error in a change of 37% (45% among films), against a bar of 15% and 90% for predicting no change", "least_change_taken_as_resolved": "57%"}, "mean bond length": {"bar": "missed, with an error in a change of 2.7% among films, against a bar of 2% and 22% for predicting no change", "least_change_taken_as_resolved": "4%"}, "mean coordination number": {"bar": "missed, with an error in a change of 13% (15% among films), against a bar of 10% and 69% for predicting no change", "least_change_taken_as_resolved": "17%"}}}, "density_g_per_cm3": {"mean": 6.195, "standard_error": 0.035, "cells": 6}, "youngs_modulus_gpa": {"mean": 97.364, "standard_error": 3.427, "cells": 6}, "refractive_index": {"mean": 2.218, "standard_error": 0.007, "cells": 4}, "static_dielectric_constant": {"mean": 14.445, "standard_error": 0.362, "cells": 4}, "mean_coordination": {"mean": 4.768, "standard_error": 0.017, "cells": 6}, "mean_bond_length_angstrom": {"mean": 2.073, "standard_error": 0.001, "cells": 6}, "formation_energy_ev_per_atom": {"mean": -1.639, "standard_error": 0.005, "cells": 6}, "reuss_lower_bound_on_youngs_modulus_gpa": 89.606, "neighbours": {"In": {"O": {"number": 5.425, "median_distance_angstrom": 2.154}}, "O": {"In": {"number": 1.991, "median_distance_angstrom": 2.154}, "Zn": {"number": 1.902, "median_distance_angstrom": 1.989}}, "Zn": {"O": {"number": 4.231, "median_distance_angstrom": 1.989}}}, "notes_on_the_results": {"remarks": ["1 of the 6 melts showed Bragg peaks at first, and ended amorphous only when cooled again, faster.", "HSE06's highest filled and lowest empty levels at Γ, which may be a defect's, lie 2.11, 1.88, 1.93, 2.08 eV apart in the cells. It puts the six levels on each side of the gap 1.18 eV further apart, on average, than r²SCAN does.", "No Tauc gap is given, since the fitted line ends below the cells' lowest transitions.", "The cells' own indices are 2.216, 2.236, 2.219, 2.199, and those cells' mean density is 6.210 g/cm³.", "These cells' mean spectrum absorbs at the index's wavelength (α is about 2,000 cm⁻¹), so that figure is the real part."]}, "run_times": ["r²SCAN response to a field in our DFT code, 4 runs (98 to 100 atoms): 26 to 33 s each on one H100."]}